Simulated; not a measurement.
{"formula": "Na4ThSe4", "space_group": "C2/m", "property": "spin–orbit splittings at the band edges", "method": {"name": "r²SCAN with spin–orbit coupling", "program": "dft", "known_error": "In our tests on 11 semiconductors with no atom heavier than tellurium, r²SCAN's split-off energies were typically 5% under the measured ones (in Carrier and Wei, arXiv:cond-mat/0403409), while its gaps are usually too narrow, and its spin splittings have had only one test against measurement (Sakano et al., arXiv:1205.3005)."}, "notes": ["The bands, and so the gap, were made self-consistent with spin–orbit coupling, with no atom moved.", "The crystal has an inversion, which with time reversal keeps every level twofold, so no band's spins are split.", "Coordinates of k are in the reciprocal axes of the conventional cell.", "The remaining notes are on the crystal's structure and ground state.", "The gap in r²SCAN+rVV10 is typically 20 to 30% too narrow, by our tests."], "values": {"r²SCAN_gap_without_the_coupling_eV": 2.59, "r²SCAN_gap_with_the_coupling_eV": 2.55, "valence_top_at": "zone-boundary point k = (1, 0, −0.5)", "conduction_bottom_at": "zone-boundary point k = (1, 0, −0.5)", "valence_spin_splitting_meV": 0, "valence_spin_splitting_coefficient_α_eV_Å": 0, "conduction_spin_splitting_meV": 0, "conduction_spin_splitting_coefficient_α_eV_Å": 0}, "structure": {"cell": {"a": 14.109, "b": 4.314, "c": 10.35, "beta": 122.34}, "sites": [["Na", "4i", 0.2032, 0, 0.8191], ["Na", "4i", 0.3616, 0, 0.6103], ["Th", "2a", 0, 0, 0], ["Se", "4i", 0.2143, 0, 0.2854], ["Se", "4i", 0.4203, 0, 0.1142]], "relaxed_in": "r²SCAN+rVV10", "starting_structure": "a calculated one from the Alexandria database"}, "ground_state": {"method": "r²SCAN+rVV10", "program": "dft", "energy_above_hull_meV_per_atom": 54, "magnetic_order": "none"}, "notes_on_the_results": {"notes": ["Without the coupling, neither edge is a threefold level that lies clear of the other bands, so no split-off energy is given."]}, "run_times": {"this_property": ["r²SCAN single point, 2 runs (9 atoms): 13 s (48 k-points) and 37 s (144 k-points) on 4 vCPUs (Intel Xeon).", "r²SCAN single point with band energies (9 atoms, 48 k-points, bands at 87 k-points): 14 s on 16 vCPUs (Intel Xeon).", "r²SCAN single point with band energies, 2 runs (9 atoms, 48 k-points): 12 s (bands at 11 k-points) and 14 s (bands at 22 k-points) on 4 vCPUs (Intel Xeon).", "r²SCAN+SOC single point with band energies (9 atoms, 48 k-points, with a search for the band edges over many further k-points): 10 s on 16 vCPUs (Intel Xeon).", "Together these used 11 vCPU-minutes."]}}